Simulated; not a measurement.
{"material": "Pb(111) on Ti₂N(101) (anti-rutile structure)", "family": "metal films on conducting carbides and nitrides", "design": {"metal": "Pb(111)", "substrate": "Ti2N(101)"}, "interface": "Pb(111) on Ti₂N(101) (anti-rutile structure)", "metal_structure": "fcc", "model": "A clean film on a clean face, at 0 K. It is strained to a common cell with at least six of its atoms to a layer, and never to a smaller one or a multiple of that, even where the two lattices match, so it usually meets the face at many different sites. The work of adhesion is the work to part them, or twice the metal's surface energy if that is less. The contact angle follows from it by the Young–Dupré equation.", "method": "r²SCAN+rVV10 with PAW at 450 eV, in the DFT code. The learned potential PET-MAD searched for the face's reconstruction and the film's placing, and DFT relaxed the lowest that it found, with the ceramic's lower half held and the film's outer layers rigid. There is no dipole correction. Each material's crystal and surface energy, and an insulator's band edges, were calculated once beforehand, and aren't among this design's timed runs.", "check_against_measurements": {"summary": "The work of adhesion was compared with published wetting, mostly read at second hand (Samsonov 1980, Xiao 1996, Nicholas 1998, Frage 2002, and others). Nearly all is of liquid drops, whose works were divided by 0.78, the median ratio of the liquids' measured tensions to the calculated surface energies. Only six pairs on these crystals were scored, too few for a verdict. Changes between Ag, Cu, Co and Ni on TiN were 0.89 J/m² off, against 1.68 for predicting none. The one change of substrate was 2.7 J/m² off, against a single doubtful angle for Co on ZrN, so the least change is supported only for a change of metal. On TiN and TiC, Ag, Cu, Co and Sn came out 0.5 to 1.2 J/m² too high. Pairs that reacted in the laboratory or were disputed were left out, though some are allowed here, such as Co on TiC. The angle was not scored, and the height is unchecked. Those six are all on the rock salt structure. Two that were found later, Cu on Mo₂C and Ag on Ti₂SnC, were missed by 0.1 and 0.2 J/m². The second was calculated to wet fully, so its value is just twice silver's surface energy. The other structures are unchecked, as are films of Sb, Bi and compounds.", "properties": {"work of adhesion": {"bar": "missed, with an error in a change of 1.30 J/m² where at most 0.45 was allowed, on 4 independent changes where 8 were needed", "least_change_taken_as_resolved": "1.5 J/m²"}}}, "work_of_adhesion_J_per_m2": 0.93, "work_to_part_J_per_m2": 2.02, "work_to_part_before_sides_relax_J_per_m2": 2.43, "work_to_part_by_PET_MAD_J_per_m2": 1.68, "given_back_as_sides_relax_J_per_m2": {"film": 0.25, "ceramic": 0.16}, "contact_angle_degrees": 0, "metal_surface_energy_J_per_m2": 0.47, "ceramic_surface_energy_mean_of_both_faces_J_per_m2": 2.99, "first_layer_above_highest_ceramic_atom_angstrom": 2.18, "first_layer_to_nearest_ceramic_atom": {"Pb–Ti": {"least_angstrom": 2.92, "mean_angstrom": 3.0, "film_atoms": 8, "film_atoms_near_the_least": 8, "near_means_within_angstrom": 0.35}, "Pb–N": {"least_angstrom": 2.68, "mean_angstrom": 3.29, "film_atoms": 8, "film_atoms_near_the_least": 2, "near_means_within_angstrom": 0.35}}, "in_the_top_angstrom_of_a_cell_of_the_bare_face": "2 Ti and 2 N", "area_angstrom2": 85.3, "film_principal_strains": [0.0544, -0.048], "angle_as_laid_between_film_shortest_in_plane_bond_and_face_shortest_repeat_degrees": 0.0, "k_mesh": [5, 2, 1], "crystals": ["Ti₂N is indexed in P42/mnm, with a = 4.925 Å, c = 3.019 Å, as DFT relaxed it. It started from the Crystallography Open Database's entry 1100031, which PET-MAD relaxed first."], "structure_relaxed_by_PET_MAD": {"cell_angstrom": [[-5.776, 0.0, 0.0], [0.0, -14.775, 0.0], [0.0, 0.0, 31.025]], "elements": ["Ti", "Ti", "Ti", "Ti", "Ti", "Ti", "N", "N", "N", "N", "N", "N", "Ti", "Ti", "Ti", "Ti", "Ti", "Ti", "Ti", "Ti", "Ti", "Ti", "Ti", "Ti", "N", "N", "N", "N", "N", "N", "Ti", "Ti", "Ti", "Ti", "Ti", "Ti", "Ti", "Ti", "Ti", "Ti", "Ti", "Ti", "N", "N", "N", "N", "N", "N", "Ti", "Ti", "Ti", "Ti", "Ti", "Ti", "Ti", "Ti", "Ti", "Ti", "Ti", "Ti", "N", "N", "N", "N", "N", "N", "Ti", "Ti", "Ti", "Ti", "Ti", "Ti", "Pb", "Pb", "Pb", "Pb", "Pb", "Pb", "Pb", "Pb", "Pb", "Pb", "Pb", "Pb", "Pb", "Pb", "Pb", "Pb", "Pb", "Pb", "Pb", "Pb", "Pb", "Pb", "Pb", "Pb", "Pb", "Pb", "Pb", "Pb", "Pb", "Pb", "Pb", "Pb"], "positions_angstrom": [[-4.244, -6.443, 5.503], [-4.244, -1.518, 5.503], [-4.244, -11.368, 5.503], [-1.361, -5.875, 5.5], [-1.361, -0.95, 5.5], [-1.361, -10.8, 5.5], [-0.214, -7.443, 5.941], [-0.214, -2.518, 5.941], [-0.214, -12.368, 5.941], [-3.103, -9.793, 5.941], [-3.103, -4.868, 5.941], [-3.103, -14.718, 5.941], [-1.957, -8.294, 6.743], [-1.957, -3.369, 6.743], [-1.957, -13.219, 6.743], [-4.846, -8.944, 6.745], [-4.846, -4.019, 6.745], [-4.846, -13.869, 6.745], [-0.134, -6.412, 7.863], [-0.134, -1.486, 7.863], [-0.134, -11.336, 7.863], [-3.022, -5.902, 7.863], [-3.022, -0.977, 7.863], [-3.022, -10.827, 7.863], [-1.834, -7.395, 8.602], [-1.834, -2.47, 8.602], [-1.834, -12.32, 8.602], [-4.722, -9.843, 8.602], [-4.722, -4.918, 8.602], [-4.722, -14.768, 8.602], [-3.486, -8.388, 9.362], [-3.486, -3.463, 9.362], [-3.486, -13.313, 9.362], [-0.598, -8.849, 9.362], [-0.598, -3.924, 9.362], [-0.598, -13.774, 9.362], [-1.759, -6.394, 10.419], [-1.756, -1.469, 10.414], [-1.761, -11.316, 10.414], [-4.649, -5.92, 10.413], [-4.645, -0.99, 10.414], [-4.648, -10.842, 10.42], [-3.411, -7.374, 11.182], [-3.409, -2.445, 11.18], [-3.409, -12.289, 11.189], [-0.524, -9.861, 11.182], [-0.521, -4.945, 11.187], [-0.521, -0.012, 11.18], [-5.056, -8.393, 11.934], [-5.064, -3.462, 11.92], [-5.062, -13.31, 11.927], [-2.167, -8.842, 11.933], [-2.174, -3.924, 11.925], [-2.175, -13.771, 11.923], [-3.334, -6.407, 13.019], [-3.317, -1.499, 13.026], [-3.327, -11.326, 13.041], [-0.436, -5.905, 13.039], [-0.428, -0.957, 13.027], [-0.445, -10.826, 13.022], [-5.022, -7.392, 13.746], [-5.027, -2.448, 13.735], [-5.01, -12.326, 13.764], [-2.136, -9.838, 13.745], [-2.123, -4.905, 13.759], [-2.138, -0.007, 13.738], [-0.832, -8.445, 14.474], [-0.868, -3.447, 14.412], [-0.881, -13.338, 14.411], [-3.717, -8.783, 14.474], [-3.77, -3.891, 14.404], [-3.757, -13.786, 14.415], [-8.26, -2.074, 16.544], [-5.37, -0.342, 16.575], [-8.074, -6.235, 16.055], [-5.27, -4.261, 16.938], [-8.07, -9.484, 17.152], [-5.185, -7.712, 17.164], [-8.17, -12.97, 16.955], [-5.192, -10.967, 16.048], [-5.248, -2.037, 19.63], [-8.138, -0.306, 19.69], [-5.237, -5.714, 19.775], [-8.134, -3.836, 19.42], [-5.243, -9.659, 19.753], [-8.126, -7.47, 19.721], [-5.246, -13.278, 19.442], [-8.125, -11.412, 19.763], [-7.529, -2.095, 22.665], [-4.641, -0.248, 22.665], [-7.529, -5.788, 22.665], [-4.641, -3.942, 22.665], [-7.529, -9.482, 22.665], [-4.641, -7.635, 22.665], [-7.529, -13.176, 22.665], [-4.641, -11.329, 22.665], [-9.454, -2.095, 25.525], [-6.566, -0.248, 25.525], [-9.454, -5.788, 25.525], [-6.566, -3.942, 25.525], [-9.454, -9.482, 25.525], [-6.566, -7.635, 25.525], [-9.454, -13.176, 25.525], [-6.566, -11.329, 25.525]]}, "structure_relaxed_by_DFT": {"cell_angstrom": [[-5.776, 0.0, 0.0], [0.0, -14.775, 0.0], [0.0, 0.0, 31.025]], "elements": ["Ti", "Ti", "Ti", "Ti", "Ti", "Ti", "N", "N", "N", "N", "N", "N", "Ti", "Ti", "Ti", "Ti", "Ti", "Ti", "Ti", "Ti", "Ti", "Ti", "Ti", "Ti", "N", "N", "N", "N", "N", "N", "Ti", "Ti", "Ti", "Ti", "Ti", "Ti", "Ti", "Ti", "Ti", "Ti", "Ti", "Ti", "N", "N", "N", "N", "N", "N", "Ti", "Ti", "Ti", "Ti", "Ti", "Ti", "Ti", "Ti", "Ti", "Ti", "Ti", "Ti", "N", "N", "N", "N", "N", "N", "Ti", "Ti", "Ti", "Ti", "Ti", "Ti", "Pb", "Pb", "Pb", "Pb", "Pb", "Pb", "Pb", "Pb", "Pb", "Pb", "Pb", "Pb", "Pb", "Pb", "Pb", "Pb", "Pb", "Pb", "Pb", "Pb", "Pb", "Pb", "Pb", "Pb", "Pb", "Pb", "Pb", "Pb", "Pb", "Pb", "Pb", "Pb"], "positions_angstrom": [[-4.244, -6.443, 5.503], [-4.244, -1.518, 5.503], [-4.244, -11.368, 5.503], [-1.361, -5.875, 5.5], [-1.361, -0.95, 5.5], [-1.361, -10.8, 5.5], [-0.214, -7.443, 5.941], [-0.214, -2.518, 5.941], [-0.214, -12.368, 5.941], [-3.103, -9.793, 5.941], [-3.103, -4.868, 5.941], [-3.103, -14.718, 5.941], [-1.957, -8.294, 6.743], [-1.957, -3.369, 6.743], [-1.957, -13.219, 6.743], [-4.846, -8.944, 6.745], [-4.846, -4.019, 6.745], [-4.846, -13.869, 6.745], [-0.134, -6.412, 7.863], [-0.134, -1.486, 7.863], [-0.134, -11.336, 7.863], [-3.022, -5.902, 7.863], [-3.022, -0.977, 7.863], [-3.022, -10.827, 7.863], [-1.834, -7.395, 8.602], [-1.834, -2.47, 8.602], [-1.834, -12.32, 8.602], [-4.722, -9.843, 8.602], [-4.722, -4.918, 8.602], [-4.722, -14.768, 8.602], [-3.486, -8.388, 9.362], [-3.486, -3.463, 9.362], [-3.486, -13.313, 9.362], [-0.598, -8.849, 9.362], [-0.598, -3.924, 9.362], [-0.598, -13.774, 9.362], [-1.766, -6.393, 10.414], [-1.764, -1.469, 10.414], [-1.768, -11.317, 10.418], [-4.656, -5.92, 10.418], [-4.652, -0.992, 10.415], [-4.654, -10.845, 10.415], [-3.42, -7.376, 11.185], [-3.423, -2.447, 11.179], [-3.424, -12.294, 11.187], [-0.532, -9.861, 11.186], [-0.536, -4.943, 11.186], [-0.534, -0.014, 11.179], [-5.08, -8.384, 11.919], [-5.09, -3.457, 11.905], [-5.09, -13.306, 11.903], [-2.192, -8.852, 11.919], [-2.202, -3.93, 11.9], [-2.201, -13.778, 11.907], [-3.337, -6.424, 13.024], [-3.327, -1.511, 13.025], [-3.33, -11.34, 13.041], [-0.442, -5.896, 13.038], [-0.439, -0.949, 13.025], [-0.449, -10.812, 13.024], [-5.035, -7.37, 13.745], [-5.038, -2.446, 13.732], [-5.03, -12.334, 13.743], [-2.146, -9.865, 13.746], [-2.141, -4.902, 13.739], [-2.149, -0.014, 13.735], [-0.89, -8.413, 14.441], [-0.923, -3.409, 14.379], [-0.933, -13.307, 14.393], [-3.778, -8.82, 14.44], [-3.82, -3.927, 14.388], [-3.808, -13.825, 14.385], [-8.316, -2.143, 16.553], [-5.426, -0.277, 16.56], [-8.148, -6.234, 16.052], [-5.38, -4.175, 16.864], [-8.145, -9.536, 17.013], [-5.257, -7.66, 17.011], [-8.268, -13.037, 16.877], [-5.261, -10.981, 16.048], [-5.346, -1.964, 19.363], [-8.234, -0.371, 19.488], [-5.352, -5.738, 19.616], [-8.254, -3.901, 19.582], [-5.363, -9.576, 19.595], [-8.249, -7.562, 19.577], [-5.362, -13.21, 19.569], [-8.24, -11.402, 19.621], [-7.456, -2.105, 22.434], [-4.568, -0.258, 22.434], [-7.456, -5.799, 22.434], [-4.568, -3.952, 22.434], [-7.456, -9.492, 22.434], [-4.568, -7.646, 22.434], [-7.456, -13.186, 22.434], [-4.568, -11.339, 22.434], [-9.382, -2.105, 25.294], [-6.494, -0.258, 25.294], [-9.382, -5.799, 25.294], [-6.494, -3.952, 25.294], [-9.382, -9.493, 25.294], [-6.494, -7.646, 25.294], [-9.382, -13.186, 25.294], [-6.494, -11.339, 25.294]]}, "work_of_adhesion_is_capped": "The calculated work to part is larger than the metal's own work of cohesion, so the work of adhesion is the latter. The work to part is the interface's, and a margin of under about 0.1 J/m² doesn't settle which would break first.", "run_times": ["search of a film's placings with PET-MAD (104 atoms): 129 s on 16 vCPUs (AMD EPYC).", "r²SCAN+rVV10 relaxation of a slab, 5 runs (32 to 104 atoms): 31 to 465 s each on 16 vCPUs (AMD EPYC, Intel Xeon)."]}